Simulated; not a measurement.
{"formula": "BiO(NO3)", "space_group": "Aem2", "property": "spontaneous polarisation and its reversal", "method": {"name": "r²SCAN+rVV10, by the Berry phase along a path from a relaxed non-polar structure, at 0 K", "program": "The DFT code, with our own scripts for that structure, the path, the branch and the barrier", "known_error": "In our tests on 22 ferroelectric phases, the polarisation at 0 K was typically 28% from the one measured at finite temperature and usually too high, by half or more in all five with barriers under 5 meV per atom. At worst it was 6.6 times the measured one in SrBi₂Ta₂O₉ and 3.5 times in Sn₂P₂S₆, or 1.9 and 2.3 times other published values, which we took up only after seeing those misses. No measurement tests the barrier or the field."}, "notes": ["The polarisation is the change from the reference, a non-polar structure halfway to the reversed crystal, on the one branch that the Berry phase follows over 7 points of a path from there to the crystal, which are interpolated and not relaxed. It is the charge that this route carries, and one that moves other atoms, or turns whole molecules, can give another size or the opposite sign.", "The reference was relaxed with its symmetry held, and is given with its own axes, origin and order of sites.", "The shifts of the crystal's sites run from the reference to the crystal, and are measured from the mean of the O atoms.", "The reference is the top of the path. Another route could be easier.", "The ideal field comes from the path's steepest slope of the energy against the polarisation, with the whole crystal turning over at once. Real crystals switch at far lower fields, by moving the walls between domains, if they don't break down first.", "The search went on to far references, which take a large shear, or a shift of over 1.2 Å for some atom or 0.56 Å as a root mean square.", "Of three far references that were found, DFT was given only the one that a learned potential, PET-OMat, chose after relaxing each itself. No value here is the potential's.", "Where a cation has a lone pair, as Pb, Bi and Sn can, r²SCAN can greatly overstate the polar distortion, as it did in PbTiO₃ and Sn₂P₂S₆.", "The values leave out spin–orbit coupling.", "The remaining notes are on the crystal's structure and ground state.", "Without spin–orbit coupling, a wide gap in r²SCAN+rVV10 of an oxide of Bi is typically within about 10% of the measured edge of absorption.", "With spin–orbit coupling a gap in r²SCAN+rVV10 is usually too narrow, so it needn't be nearer the real one than the gap without."], "caution": "The crystal's structure or ground state is in some doubt; see the notes after the results.", "values": {"spontaneous_polarisation_μC_per_cm2": 47.5, "switching_barrier_upper_bound_meV_per_atom": 75.3, "polar_well_depth_upper_bound_meV_per_atom": 75.3, "ideal_switching_field_upper_bound_MV_per_cm": 28.5, "its_components_along_the_axes_μC_per_cm2": {"c": 47.5}, "quanta_between_branches_μC_per_cm2": {"c": 58.9}, "shifts_along_the_polarisation_Å": {"Bi": 0.7, "N": -0.11, "O1": 0.45, "O2": 0.56, "O3": -0.51}, "reference_band_gap_eV": 2.12, "reference_energy_above_the_crystal_meV_per_atom": 75.3, "reference_structure": {"space_group": "Cmme", "cell": {"a": 5.535, "b": 5.789, "c": 10.006}, "sites": [["Bi", "4g", 0, 0.25, 0.12], ["N", "4g", 0, 0.25, 0.65], ["O", "4a", 0.25, 0, 0], ["O", "4g", 0, 0.25, 0.5306], ["O", "8m", 0, 0.0635, 0.7189]]}}, "structure": {"cell": {"a": 9.434, "b": 5.762, "c": 5.763}, "sites": [["Bi", "4c", 0.1285, 0.25, 0], ["N", "4c", 0.3586, 0.25, 0.3599], ["O", "4a", 0, 0, 0.2079], ["O", "4c", 0.4629, 0.25, 0.4771], ["O", "8d", 0.2975, 0.0626, 0.2906]], "relaxed_in": "r²SCAN+rVV10", "starting_structure": "a calculated one, made by putting other elements into a structure from the Materials Project or the Crystallography Open Database and relaxing it with the learned potential PET-OMat"}, "ground_state": {"method": "r²SCAN+rVV10", "program": "dft", "energy_above_hull_meV_per_atom": 43, "magnetic_order": "none"}, "notes_on_the_results": {"notes": ["The path has a gap at every point that was calculated.", "Another reference, in space group P4/nmm, lies 563 meV per atom above the crystal. It gives no polarisation, since it has no gap, or one under 0.15 eV, in r²SCAN+rVV10 (whose gaps are usually too narrow).", "A far one, in space group Cmme, lies 1027 meV per atom above the crystal. It gives no polarisation, since it has no gap, or one under 0.15 eV, in r²SCAN+rVV10 (whose gaps are usually too narrow).", "The remaining notes are on the crystal's structure and ground state.", "The crystal lies 43 meV per atom above another structure of this formula, one built by analogy with a form of YNO₄, in space group Pcca."]}, "run_times": {"this_property": ["r²SCAN+rVV10 relaxation, 3 runs (12 atoms, 64 k-points): from 23 s (10 steps) to 24 s (11 steps) on 4 vCPUs (AMD EPYC), summing to 71 s.", "r²SCAN+rVV10 relaxation, 5 runs (12 atoms): from 11 s (256 k-points, 2 steps) to 28 s (512 k-points, 7 steps) on 16 vCPUs (AMD EPYC), summing to 83 s.", "r²SCAN+rVV10 single point with band energies (12 atoms, 64 k-points, bands at 78 k-points): 5 s on 16 vCPUs (AMD EPYC).", "r²SCAN+rVV10 single point with band energies (12 atoms, 64 k-points, bands at 4 k-points): 8 s on 4 vCPUs (AMD EPYC).", "r²SCAN+rVV10 single point with Berry-phase polarisation, 7 runs (12 atoms, 256 k-points): 42 to 95 s each on 4 vCPUs (AMD EPYC), summing to 7.1 min.", "The learned potential PET-OMat, screening of polarisation-switching paths (12 atoms, 3 paths): 30 s on 4 vCPUs (Intel Xeon).", "Together these used 59 vCPU-minutes."]}}